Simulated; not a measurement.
{"material": "amorphous Si₀.₆Hf₀.₄O₁.₂₂N₀.₅₂ on 4H-SiC", "family": "amorphous insulators on GaN and silicon carbide", "design": {"channel": "4H-SiC", "host": "Si", "guest": "Hf", "share": 0.4, "nitrogen": 0.3}, "what": "one periodic stack of amorphous Si₀.₆Hf₀.₄O₁.₂₂N₀.₅₂ and 4H-SiC(0001), with two interfaces", "formula": "Hf16C120H24N24O56Si144", "method": "Quenched from the melt with the learned potential PET-MAD, and partly relaxed in r²SCAN with the channel's inner planes held. The barriers use this stack's line-up, HSE06 edges for the channel, and dielectric-dependent PBE0 edges for the vibrating glass. The channel is two mirrored halves, whose backs are capped with hydrogen and face each other across a gap.", "check_against_measurements": {"summary": "Barriers for holes were compared with 18 photoemission values from three groups, mostly of simple oxides on GaN. A change of insulator within one group's values was 0.63 eV off, against 1.03 eV for predicting no change, but among the metal oxides alone it was hardly better than predicting no change. Barriers for electrons failed the same check (1.6 eV off, no better than no change), and oxynitrides, the interface's own dipole and the other properties are unchecked.", "properties": {"barrier for holes": {"bar": "missed, with an error in a change of 0.63 eV, where 0.5 was allowed and predicting no change gives 1.03", "least_change_taken_as_resolved": "0.65 eV"}}, "failed": {"barrier for electrons": "an error in a change of 1.63 eV, against a bar of 0.50 and 1.60 for predicting no change"}}, "known_limit": "Against 12 measured cases on GaN and SiC, ten of this method's conduction edges were within about 0.8 eV, as often high as low. MgO's was about 3 eV too low, and that of an oxide of Al and Ti 1.5 eV too high. So a change in the barrier for electrons between insulators was no better than predicting none.", "caveats": ["By our own rule, a cell is partly crystallised if its cations' strongest Bragg peak is over half a perfect crystal's. Glassy ones have 0.15 to 0.4 of it, and some lie between.", "The hybrid's gaps of these glasses can miss those of real films by about 2 eV either way. Silica's is 9.9 eV against a measured 8.9 (Afanas'ev and Stesmans, 2000), and MgO's barriers on GaN are 2.3 eV for holes and 0.1 for electrons, against a measured 1.2 and 2.8 (Supardan and colleagues, 2019)."], "against_photoemission": "This very pair wasn't compared. In the check's SiO₂ on 4H-SiC, the insulator's conduction edge over the channel's valence edge is 0.13 eV above one group's measured value, and the barrier for holes is 0.88 eV above one group's measured value. Nitrogen moves the valence edge, and this design may miss by another amount.", "quench_ps": 13.8, "partly_crystallised": false, "strongest_bragg_peak_of_the_cations": 0.247, "barriers_ev": {"electrons": 1.365, "holes": 1.344}, "r2scan_gap_at_one_k_point_ev": 2.58, "largest_force_left_ev_angstrom": 0.095, "structure_from_learned_potential": {"lattice_angstrom": [[9.228, 5.328, 0.0], [-9.228, 5.328, 0.0], [0.0, 0.0, 45.021]], "sites_fractional": [["Si", 0.9975, 0.5051, 0.6124], ["Si", 0.1674, 0.8403, 0.6089], ["Si", 0.0019, 0.0056, 0.6075], ["Si", 0.167, 0.3387, 0.6073], ["Si", 0.3386, 0.6709, 0.611], ["Si", 0.337, 0.1701, 0.6063], ["Si", 0.4999, 0.5033, 0.6059], ["Si", 0.666, 0.832, 0.6084], ["Si", 0.5027, 0.9996, 0.6087], ["Si", 0.666, 0.337, 0.6106], ["Si", 0.8313, 0.6667, 0.608], ["Si", 0.8361, 0.17, 0.6081], ["C", 0.1685, 0.6707, 0.5978], ["C", 0.3359, 0.0025, 0.5945], ["C", 0.1703, 0.1712, 0.5937], ["C", 0.3325, 0.5034, 0.5941], ["C", 0.5013, 0.8341, 0.5944], ["C", 0.5015, 0.3353, 0.5947], ["C", 0.6681, 0.6688, 0.5933], ["C", 0.8329, 0.0007, 0.5949], ["C", 0.6679, 0.1704, 0.5961], ["C", 0.8325, 0.5001, 0.5953], ["C", 0.9994, 0.836, 0.595], ["C", 0.0001, 0.3397, 0.5949], ["Si", 0.1669, 0.6669, 0.554], ["Si", 0.3336, 0.9999, 0.5525], ["Si", 0.1675, 0.1676, 0.5521], ["Si", 0.3327, 0.501, 0.5525], ["Si", 0.4999, 0.833, 0.5529], ["Si", 0.5005, 0.3335, 0.5524], ["Si", 0.6672, 0.6674, 0.5521], ["Si", 0.8328, 0.9997, 0.5527], ["Si", 0.6672, 0.1678, 0.5533], ["Si", 0.8333, 0.4992, 0.5532], ["Si", 0.9996, 0.8335, 0.5528], ["Si", 0.9998, 0.3353, 0.553], ["C", 0.1667, 0.5, 0.5389], ["C", 0.3333, 0.8333, 0.5389], ["C", 0.1667, 1.0, 0.5389], ["C", 0.3333, 0.3333, 0.5389], ["C", 0.5, 0.6667, 0.5389], ["C", 0.5, 0.1667, 0.5389], ["C", 0.6667, 0.5, 0.5389], ["C", 0.8333, 0.8333, 0.5389], ["C", 0.6667, 1.0, 0.5389], ["C", 0.8333, 0.3333, 0.5389], ["C", 0.0, 0.6667, 0.5389], ["C", 0.0, 0.1667, 0.5389], ["Si", 0.1667, 0.5, 0.4968], ["Si", 0.3333, 0.8333, 0.4968], ["Si", 0.1667, 1.0, 0.4968], ["Si", 0.3333, 0.3333, 0.4968], ["Si", 0.5, 0.6667, 0.4968], ["Si", 0.5, 0.1667, 0.4968], ["Si", 0.6667, 0.5, 0.4968], ["Si", 0.8333, 0.8333, 0.4968], ["Si", 0.6667, 1.0, 0.4968], ["Si", 0.8333, 0.3333, 0.4968], ["Si", 0.0, 0.6667, 0.4968], ["Si", 0.0, 0.1667, 0.4968], ["C", 0.1667, 0.6667, 0.4828], ["C", 0.3333, 0.0, 0.4828], ["C", 0.1667, 0.1667, 0.4828], ["C", 0.3333, 0.5, 0.4828], ["C", 0.5, 0.8333, 0.4828], ["C", 0.5, 0.3333, 0.4828], ["C", 0.6667, 0.6667, 0.4828], ["C", 0.8333, 0.0, 0.4828], ["C", 0.6667, 0.1667, 0.4828], ["C", 0.8333, 0.5, 0.4828], ["C", 0.0, 0.8333, 0.4828], ["C", 0.0, 0.3333, 0.4828], ["Si", 0.1667, 0.6667, 0.4409], ["Si", 0.3333, 0.0, 0.4409], ["Si", 0.1667, 0.1667, 0.4409], ["Si", 0.3333, 0.5, 0.4409], ["Si", 0.5, 0.8333, 0.4409], ["Si", 0.5, 0.3333, 0.4409], ["Si", 0.6667, 0.6667, 0.4409], ["Si", 0.8333, 0.0, 0.4409], ["Si", 0.6667, 0.1667, 0.4409], ["Si", 0.8333, 0.5, 0.4409], ["Si", 0.0, 0.8333, 0.4409], ["Si", 0.0, 0.3333, 0.4409], ["C", 1.0, 0.5, 0.4271], ["C", 0.1667, 0.8333, 0.4271], ["C", 0.0, 0.0, 0.4271], ["C", 0.1667, 0.3333, 0.4271], ["C", 0.3333, 0.6667, 0.4271], ["C", 0.3333, 0.1667, 0.4271], ["C", 0.5, 0.5, 0.4271], ["C", 0.6667, 0.8333, 0.4271], ["C", 0.5, 1.0, 0.4271], ["C", 0.6667, 0.3333, 0.4271], ["C", 0.8333, 0.6667, 0.4271], ["C", 0.8333, 0.1667, 0.4271], ["Si", 1.0, 0.5, 0.385], ["Si", 0.1667, 0.8333, 0.385], ["Si", 0.0, 0.0, 0.385], ["Si", 0.1667, 0.3333, 0.385], ["Si", 0.3333, 0.6667, 0.385], ["Si", 0.3333, 0.1667, 0.385], ["Si", 0.5, 0.5, 0.385], ["Si", 0.6667, 0.8333, 0.385], ["Si", 0.5, 1.0, 0.385], ["Si", 0.6667, 0.3333, 0.385], ["Si", 0.8333, 0.6667, 0.385], ["Si", 0.8333, 0.1667, 0.385], ["C", 0.1667, 0.6667, 0.371], ["C", 0.3333, 0.0, 0.371], ["C", 0.1667, 0.1667, 0.371], ["C", 0.3333, 0.5, 0.371], ["C", 0.5, 0.8333, 0.371], ["C", 0.5, 0.3333, 0.371], ["C", 0.6667, 0.6667, 0.371], ["C", 0.8333, 0.0, 0.371], ["C", 0.6667, 0.1667, 0.371], ["C", 0.8333, 0.5, 0.371], ["C", 0.0, 0.8333, 0.371], ["C", 0.0, 0.3333, 0.371], ["H", 0.1667, 0.6667, 0.3472], ["H", 0.3333, 0.0, 0.3472], ["H", 0.1667, 0.1667, 0.3472], ["H", 0.3333, 0.5, 0.3472], ["H", 0.5, 0.8333, 0.3472], ["H", 0.5, 0.3333, 0.3472], ["H", 0.6667, 0.6667, 0.3472], ["H", 0.8333, 0.0, 0.3472], ["H", 0.6667, 0.1667, 0.3472], ["H", 0.8333, 0.5, 0.3472], ["H", 0.0, 0.8333, 0.3472], ["H", 0.0, 0.3333, 0.3472], ["Si", 0.0013, 0.5067, 0.0013], ["Si", 0.1687, 0.8358, 0.0008], ["Si", 0.004, 0.0015, 0.0009], ["Si", 0.1682, 0.3331, 0.9975], ["Si", 0.3364, 0.6716, 1.0], ["Si", 0.335, 0.1688, 0.9987], ["Si", 0.5003, 0.5025, 0.9994], ["Si", 0.6631, 0.8343, 0.0017], ["Si", 0.504, 0.0024, 0.9982], ["Si", 0.6743, 0.341, 0.9989], ["Si", 0.8303, 0.6692, 0.0001], ["Si", 0.8401, 0.1744, 0.9991], ["C", 0.1696, 0.671, 0.0146], ["C", 0.3363, 0.0029, 0.0126], ["C", 0.1696, 0.1687, 0.0136], ["C", 0.3326, 0.5011, 0.013], ["C", 0.4997, 0.8374, 0.0149], ["C", 0.5026, 0.3345, 0.0124], ["C", 0.6653, 0.6681, 0.0147], ["C", 0.8363, 0.0038, 0.0133], ["C", 0.6698, 0.1702, 0.0121], ["C", 0.8344, 0.5044, 0.015], ["C", 0.0016, 0.8344, 0.0141], ["C", 0.0046, 0.3386, 0.0134], ["Si", 0.1672, 0.6674, 0.0563], ["Si", 0.334, 0.0005, 0.0555], ["Si", 0.1674, 0.1675, 0.0557], ["Si", 0.3328, 0.5, 0.0553], ["Si", 0.4996, 0.834, 0.0562], ["Si", 0.5005, 0.3334, 0.0552], ["Si", 0.6661, 0.6664, 0.0561], ["Si", 0.8341, 0.0011, 0.0557], ["Si", 0.6673, 0.1673, 0.0551], ["Si", 0.8331, 0.5005, 0.0562], ["Si", 0.0003, 0.8332, 0.0561], ["Si", 0.0012, 0.3342, 0.0556], ["C", 0.1667, 0.5, 0.0698], ["C", 0.3333, 0.8333, 0.0698], ["C", 0.1667, 1.0, 0.0698], ["C", 0.3333, 0.3333, 0.0698], ["C", 0.5, 0.6667, 0.0698], ["C", 0.5, 0.1667, 0.0698], ["C", 0.6667, 0.5, 0.0698], ["C", 0.8333, 0.8333, 0.0698], ["C", 0.6667, 1.0, 0.0698], ["C", 0.8333, 0.3333, 0.0698], ["C", 0.0, 0.6667, 0.0698], ["C", 0.0, 0.1667, 0.0698], ["Si", 0.1667, 0.5, 0.1119], ["Si", 0.3333, 0.8333, 0.1119], ["Si", 0.1667, 1.0, 0.1119], ["Si", 0.3333, 0.3333, 0.1119], ["Si", 0.5, 0.6667, 0.1119], ["Si", 0.5, 0.1667, 0.1119], ["Si", 0.6667, 0.5, 0.1119], ["Si", 0.8333, 0.8333, 0.1119], ["Si", 0.6667, 1.0, 0.1119], ["Si", 0.8333, 0.3333, 0.1119], ["Si", 0.0, 0.6667, 0.1119], ["Si", 0.0, 0.1667, 0.1119], ["C", 0.1667, 0.6667, 0.1259], ["C", 0.3333, 0.0, 0.1259], ["C", 0.1667, 0.1667, 0.1259], ["C", 0.3333, 0.5, 0.1259], ["C", 0.5, 0.8333, 0.1259], ["C", 0.5, 0.3333, 0.1259], ["C", 0.6667, 0.6667, 0.1259], ["C", 0.8333, 0.0, 0.1259], ["C", 0.6667, 0.1667, 0.1259], ["C", 0.8333, 0.5, 0.1259], ["C", 0.0, 0.8333, 0.1259], ["C", 0.0, 0.3333, 0.1259], ["Si", 0.1667, 0.6667, 0.1678], ["Si", 0.3333, 0.0, 0.1678], ["Si", 0.1667, 0.1667, 0.1678], ["Si", 0.3333, 0.5, 0.1678], ["Si", 0.5, 0.8333, 0.1678], ["Si", 0.5, 0.3333, 0.1678], ["Si", 0.6667, 0.6667, 0.1678], ["Si", 0.8333, 0.0, 0.1678], ["Si", 0.6667, 0.1667, 0.1678], ["Si", 0.8333, 0.5, 0.1678], ["Si", 0.0, 0.8333, 0.1678], ["Si", 0.0, 0.3333, 0.1678], ["C", 1.0, 0.5, 0.1816], ["C", 0.1667, 0.8333, 0.1816], ["C", 0.0, 0.0, 0.1816], ["C", 0.1667, 0.3333, 0.1816], ["C", 0.3333, 0.6667, 0.1816], ["C", 0.3333, 0.1667, 0.1816], ["C", 0.5, 0.5, 0.1816], ["C", 0.6667, 0.8333, 0.1816], ["C", 0.5, 1.0, 0.1816], ["C", 0.6667, 0.3333, 0.1816], ["C", 0.8333, 0.6667, 0.1816], ["C", 0.8333, 0.1667, 0.1816], ["Si", 1.0, 0.5, 0.2237], ["Si", 0.1667, 0.8333, 0.2237], ["Si", 0.0, 0.0, 0.2237], ["Si", 0.1667, 0.3333, 0.2237], ["Si", 0.3333, 0.6667, 0.2237], ["Si", 0.3333, 0.1667, 0.2237], ["Si", 0.5, 0.5, 0.2237], ["Si", 0.6667, 0.8333, 0.2237], ["Si", 0.5, 1.0, 0.2237], ["Si", 0.6667, 0.3333, 0.2237], ["Si", 0.8333, 0.6667, 0.2237], ["Si", 0.8333, 0.1667, 0.2237], ["C", 0.1667, 0.6667, 0.2377], ["C", 0.3333, 0.0, 0.2377], ["C", 0.1667, 0.1667, 0.2377], ["C", 0.3333, 0.5, 0.2377], ["C", 0.5, 0.8333, 0.2377], ["C", 0.5, 0.3333, 0.2377], ["C", 0.6667, 0.6667, 0.2377], ["C", 0.8333, 0.0, 0.2377], ["C", 0.6667, 0.1667, 0.2377], ["C", 0.8333, 0.5, 0.2377], ["C", 0.0, 0.8333, 0.2377], ["C", 0.0, 0.3333, 0.2377], ["H", 0.1667, 0.6667, 0.2615], ["H", 0.3333, 0.0, 0.2615], ["H", 0.1667, 0.1667, 0.2615], ["H", 0.3333, 0.5, 0.2615], ["H", 0.5, 0.8333, 0.2615], ["H", 0.5, 0.3333, 0.2615], ["H", 0.6667, 0.6667, 0.2615], ["H", 0.8333, 0.0, 0.2615], ["H", 0.6667, 0.1667, 0.2615], ["H", 0.8333, 0.5, 0.2615], ["H", 0.0, 0.8333, 0.2615], ["H", 0.0, 0.3333, 0.2615], ["O", 0.8587, 0.1647, 0.644], ["O", 0.031, 0.2631, 0.7581], ["O", 0.3494, 0.3729, 0.7395], ["Si", 0.1693, 0.0188, 0.6586], ["N", 0.8479, 0.5283, 0.911], ["N", 0.1607, 0.3097, 0.9592], ["Si", 0.8237, 0.5163, 0.6628], ["Hf", 0.1791, 0.0036, 0.9331], ["N", 0.3102, 0.2404, 0.8027], ["Si", 0.4985, 0.2595, 0.6707], ["Si", 0.5108, 0.655, 0.659], ["N", 0.8215, 0.665, 0.9619], ["Hf", 0.9034, 0.1867, 0.7932], ["Hf", 0.8695, 0.1006, 0.7269], ["N", 0.3264, 0.6877, 0.9619], ["O", 0.5077, 0.5188, 0.8447], ["O", 0.2584, 0.0453, 0.7602], ["Hf", 0.8159, 0.8452, 0.9406], ["Si", 0.942, 0.6058, 0.7259], ["Si", 0.0155, 0.912, 0.7143], ["N", 0.03, 0.0385, 0.6456], ["O", 0.8063, 0.7628, 0.796], ["O", 0.1869, 0.6916, 0.7639], ["Hf", 0.3568, 0.3752, 0.9312], ["O", 0.0086, 0.0251, 0.738], ["Si", 0.0537, 0.6599, 0.7857], ["O", 0.27, 0.9715, 0.898], ["N", 0.7368, 0.0669, 0.7665], ["O", 0.6495, 0.804, 0.6448], ["O", 0.173, 0.8302, 0.9615], ["O", 0.6853, 0.3981, 0.8619], ["Si", 0.1676, 0.6706, 0.9504], ["O", 0.293, 0.7958, 0.698], ["Hf", 0.5096, 0.959, 0.6877], ["O", 0.9803, 0.838, 0.9137], ["O", 0.7073, 0.0162, 0.6994], ["O", 0.9026, 0.0283, 0.8633], ["O", 0.5058, 0.9937, 0.6443], ["O", 0.5563, 0.9867, 0.8392], ["O", 0.5296, 0.3784, 0.9106], ["O", 0.1697, 0.6538, 0.9146], ["O", 0.4344, 0.343, 0.6889], ["O", 0.3394, 0.161, 0.6459], ["O", 0.7093, 0.3705, 0.9627], ["O", 0.0257, 0.5257, 0.714], ["Si", 0.0998, 0.7333, 0.837], ["Si", 0.7645, 0.6263, 0.7735], ["Hf", 0.9307, 0.8973, 0.8338], ["N", 0.0543, 0.7894, 0.7258], ["O", 0.4451, 0.823, 0.8892], ["N", 0.3589, 0.6663, 0.6492], ["Si", 0.4262, 0.8451, 0.8542], ["O", 0.4305, 0.7043, 0.841], ["Hf", 0.1777, 0.5885, 0.6818], ["O", 0.3228, 0.1575, 0.9617], ["N", 0.0103, 0.0803, 0.8029], ["O", 0.2446, 0.1823, 0.9039], ["O", 0.5401, 0.7925, 0.7814], ["O", 0.4857, 0.4916, 0.9636], ["O", 0.7118, 0.6622, 0.7425], ["N", 0.6889, 0.8602, 0.9059], ["Hf", 0.5822, 0.6833, 0.8113], ["Si", 0.1581, 0.1939, 0.8247], ["O", 0.1477, 0.3263, 0.6438], ["O", 0.2684, 0.4798, 0.6968], ["Si", 0.001, 0.2431, 0.9403], ["O", 0.7206, 0.6374, 0.8892], ["N", 0.4322, 0.1608, 0.8522], ["O", 0.5085, 0.9984, 0.9615], ["O", 0.5003, 0.5142, 0.6417], ["Hf", 0.5211, 0.3535, 0.8249], ["O", 0.0073, 0.9858, 0.964], ["Si", 0.556, 0.9421, 0.7688], ["O", 0.1685, 0.8772, 0.645], ["Si", 0.0549, 0.4307, 0.8368], ["N", 0.9828, 0.5164, 0.6511], ["N", 0.9753, 0.7383, 0.8587], ["O", 0.7421, 0.1353, 0.8859], ["Si", 0.3982, 0.4541, 0.7072], ["N", 0.0034, 0.5373, 0.9633], ["O", 0.6285, 0.2607, 0.81], ["Hf", 0.1986, 0.2002, 0.7612], ["N", 0.1578, 0.0622, 0.8475], ["O", 0.8872, 0.2939, 0.8315], ["O", 0.4267, 0.9644, 0.7848], ["O", 0.7072, 0.7963, 0.8438], ["N", 0.8931, 0.5791, 0.7649], ["Si", 0.2857, 0.1005, 0.8752], ["N", 0.6496, 0.8295, 0.9644], ["Si", 0.7244, 0.6705, 0.7066], ["Si", 0.0071, 0.1829, 0.6587], ["O", 0.9292, 0.0887, 0.9203], ["O", 0.4931, 0.1355, 0.6919], ["O", 0.8626, 0.1953, 0.9628], ["O", 0.8527, 0.8399, 0.6991], ["O", 0.0063, 0.2034, 0.6934], ["Si", 0.9052, 0.6945, 0.8926], ["N", 0.0645, 0.5757, 0.8179], ["O", 0.4841, 0.9224, 0.7352], ["O", 0.8234, 0.6514, 0.6442], ["O", 0.2744, 0.8403, 0.8452], ["N", 0.3485, 0.5301, 0.904], ["Si", 0.1786, 0.5125, 0.9013], ["N", 0.0971, 0.8235, 0.8048], ["O", 0.0419, 0.3639, 0.9145], ["N", 0.6586, 0.355, 0.6499], ["O", 0.1447, 0.3458, 0.8271], ["N", 0.5514, 0.6252, 0.6952], ["N", 0.8012, 0.5595, 0.6994], ["Hf", 0.3036, 0.0249, 0.809], ["Si", 0.8431, 0.5246, 0.9493], ["Hf", 0.2707, 0.8725, 0.7417], ["O", 0.6107, 0.5145, 0.7906], ["Hf", 0.5391, 0.6757, 0.8781], ["O", 0.121, 0.5095, 0.8677], ["Si", 0.8105, 0.0315, 0.8912], ["Hf", 0.5085, 0.8457, 0.9363], ["O", 0.1597, 0.0234, 0.6939], ["Si", 0.6795, 0.4621, 0.8941], ["Hf", 0.662, 0.1951, 0.8503]]}, "structure_after_r2scan": {"lattice_angstrom": [[9.228, 5.328, 0.0], [-9.228, 5.328, 0.0], [0.0, 0.0, 45.021]], "sites_fractional": [["Si", 0.9949, 0.5013, 0.6123], ["Si", 0.1656, 0.8373, 0.6088], ["Si", 0.9998, 0.0021, 0.6076], ["Si", 0.1645, 0.3351, 0.6076], ["Si", 0.3369, 0.6681, 0.6114], ["Si", 0.3345, 0.1666, 0.6064], ["Si", 0.4976, 0.4998, 0.6062], ["Si", 0.6634, 0.8282, 0.6087], ["Si", 0.5008, 0.9966, 0.6087], ["Si", 0.6635, 0.3329, 0.6105], ["Si", 0.829, 0.6632, 0.6081], ["Si", 0.8343, 0.1666, 0.6083], ["C", 0.1668, 0.668, 0.598], ["C", 0.3343, 0.9999, 0.5944], ["C", 0.1684, 0.1685, 0.5939], ["C", 0.3305, 0.5004, 0.5943], ["C", 0.4997, 0.8317, 0.5945], ["C", 0.4991, 0.3322, 0.5948], ["C", 0.6662, 0.6657, 0.5935], ["C", 0.8306, 0.9973, 0.595], ["C", 0.6666, 0.1674, 0.5961], ["C", 0.8303, 0.4973, 0.5952], ["C", 0.9972, 0.8326, 0.595], ["C", 0.9984, 0.3366, 0.5949], ["Si", 0.1668, 0.6665, 0.5541], ["Si", 0.3335, 0.9995, 0.5526], ["Si", 0.1673, 0.1673, 0.5523], ["Si", 0.3323, 0.5004, 0.5527], ["Si", 0.4996, 0.8325, 0.553], ["Si", 0.5001, 0.3329, 0.5525], ["Si", 0.6669, 0.6669, 0.5523], ["Si", 0.8323, 0.9988, 0.5529], ["Si", 0.6672, 0.1673, 0.5534], ["Si", 0.8328, 0.4986, 0.5532], ["Si", 0.9991, 0.8329, 0.5528], ["Si", 0.9995, 0.3348, 0.5531], ["C", 0.1667, 0.5, 0.5389], ["C", 0.3333, 0.8333, 0.5389], ["C", 0.1667, 1.0, 0.5389], ["C", 0.3333, 0.3333, 0.5389], ["C", 0.5, 0.6667, 0.5389], ["C", 0.5, 0.1667, 0.5389], ["C", 0.6667, 0.5, 0.5389], ["C", 0.8333, 0.8333, 0.5389], ["C", 0.6667, 1.0, 0.5389], ["C", 0.8333, 0.3333, 0.5389], ["C", 0.0, 0.6667, 0.5389], ["C", 0.0, 0.1667, 0.5389], ["Si", 0.1667, 0.5, 0.4968], ["Si", 0.3333, 0.8333, 0.4968], ["Si", 0.1667, 1.0, 0.4968], ["Si", 0.3333, 0.3333, 0.4968], ["Si", 0.5, 0.6667, 0.4968], ["Si", 0.5, 0.1667, 0.4968], ["Si", 0.6667, 0.5, 0.4968], ["Si", 0.8333, 0.8333, 0.4968], ["Si", 0.6667, 1.0, 0.4968], ["Si", 0.8333, 0.3333, 0.4968], ["Si", 0.0, 0.6667, 0.4968], ["Si", 0.0, 0.1667, 0.4968], ["C", 0.1667, 0.6667, 0.4828], ["C", 0.3333, 0.0, 0.4828], ["C", 0.1667, 0.1667, 0.4828], ["C", 0.3333, 0.5, 0.4828], ["C", 0.5, 0.8333, 0.4828], ["C", 0.5, 0.3333, 0.4828], ["C", 0.6667, 0.6667, 0.4828], ["C", 0.8333, 0.0, 0.4828], ["C", 0.6667, 0.1667, 0.4828], ["C", 0.8333, 0.5, 0.4828], ["C", 0.0, 0.8333, 0.4828], ["C", 0.0, 0.3333, 0.4828], ["Si", 0.1667, 0.6667, 0.4409], ["Si", 0.3333, 0.0, 0.4409], ["Si", 0.1667, 0.1667, 0.4409], ["Si", 0.3333, 0.5, 0.4409], ["Si", 0.5, 0.8333, 0.4409], ["Si", 0.5, 0.3333, 0.4409], ["Si", 0.6667, 0.6667, 0.4409], ["Si", 0.8333, 0.0, 0.4409], ["Si", 0.6667, 0.1667, 0.4409], ["Si", 0.8333, 0.5, 0.4409], ["Si", 0.0, 0.8333, 0.4409], ["Si", 0.0, 0.3333, 0.4409], ["C", 1.0, 0.5, 0.4271], ["C", 0.1667, 0.8333, 0.4271], ["C", 0.0, 0.0, 0.4271], ["C", 0.1667, 0.3333, 0.4271], ["C", 0.3333, 0.6667, 0.4271], ["C", 0.3333, 0.1667, 0.4271], ["C", 0.5, 0.5, 0.4271], ["C", 0.6667, 0.8333, 0.4271], ["C", 0.5, 1.0, 0.4271], ["C", 0.6667, 0.3333, 0.4271], ["C", 0.8333, 0.6667, 0.4271], ["C", 0.8333, 0.1667, 0.4271], ["Si", 1.0, 0.5, 0.385], ["Si", 0.1667, 0.8333, 0.385], ["Si", 0.0, 0.0, 0.385], ["Si", 0.1667, 0.3333, 0.385], ["Si", 0.3333, 0.6667, 0.385], ["Si", 0.3333, 0.1667, 0.385], ["Si", 0.5, 0.5, 0.385], ["Si", 0.6667, 0.8333, 0.385], ["Si", 0.5, 1.0, 0.385], ["Si", 0.6667, 0.3333, 0.385], ["Si", 0.8333, 0.6667, 0.385], ["Si", 0.8333, 0.1667, 0.385], ["C", 0.1667, 0.6667, 0.371], ["C", 0.3333, 0.0, 0.371], ["C", 0.1667, 0.1667, 0.371], ["C", 0.3333, 0.5, 0.371], ["C", 0.5, 0.8333, 0.371], ["C", 0.5, 0.3333, 0.371], ["C", 0.6667, 0.6667, 0.371], ["C", 0.8333, 0.0, 0.371], ["C", 0.6667, 0.1667, 0.371], ["C", 0.8333, 0.5, 0.371], ["C", 0.0, 0.8333, 0.371], ["C", 0.0, 0.3333, 0.371], ["H", 0.1667, 0.6667, 0.3472], ["H", 0.3333, 0.0, 0.3472], ["H", 0.1667, 0.1667, 0.3472], ["H", 0.3333, 0.5, 0.3472], ["H", 0.5, 0.8333, 0.3472], ["H", 0.5, 0.3333, 0.3472], ["H", 0.6667, 0.6667, 0.3472], ["H", 0.8333, 0.0, 0.3472], ["H", 0.6667, 0.1667, 0.3472], ["H", 0.8333, 0.5, 0.3472], ["H", 0.0, 0.8333, 0.3472], ["H", 0.0, 0.3333, 0.3472], ["Si", 0.9998, 0.5032, 0.0016], ["Si", 0.1672, 0.8322, 0.0009], ["Si", 0.0022, 0.998, 0.0009], ["Si", 0.1656, 0.3289, 0.9977], ["Si", 0.335, 0.6684, 0.0002], ["Si", 0.3329, 0.1651, 0.9988], ["Si", 0.4981, 0.4992, 0.9995], ["Si", 0.662, 0.8318, 0.0017], ["Si", 0.5027, 0.9996, 0.9984], ["Si", 0.6726, 0.3375, 0.9993], ["Si", 0.8287, 0.6655, 0.0003], ["Si", 0.8383, 0.1712, 0.9993], ["C", 0.1683, 0.668, 0.0148], ["C", 0.3349, 1.0, 0.0126], ["C", 0.168, 0.1656, 0.0137], ["C", 0.3311, 0.4982, 0.0131], ["C", 0.4986, 0.8349, 0.015], ["C", 0.5011, 0.3318, 0.0124], ["C", 0.6638, 0.6654, 0.0146], ["C", 0.8353, 0.0015, 0.0133], ["C", 0.6685, 0.1675, 0.0123], ["C", 0.8331, 0.5013, 0.0153], ["C", 0.0004, 0.8314, 0.0141], ["C", 0.0028, 0.3356, 0.0136], ["Si", 0.167, 0.667, 0.0563], ["Si", 0.3337, 0.9999, 0.0554], ["Si", 0.1671, 0.1667, 0.0557], ["Si", 0.3324, 0.4994, 0.0553], ["Si", 0.4994, 0.8335, 0.0562], ["Si", 0.5002, 0.3329, 0.0552], ["Si", 0.6657, 0.6658, 0.056], ["Si", 0.8339, 0.0006, 0.0557], ["Si", 0.667, 0.1667, 0.0552], ["Si", 0.8329, 0.5002, 0.0564], ["Si", 0.0001, 0.8326, 0.0561], ["Si", 0.0009, 0.3338, 0.0556], ["C", 0.1667, 0.5, 0.0698], ["C", 0.3333, 0.8333, 0.0698], ["C", 0.1667, 1.0, 0.0698], ["C", 0.3333, 0.3333, 0.0698], ["C", 0.5, 0.6667, 0.0698], ["C", 0.5, 0.1667, 0.0698], ["C", 0.6667, 0.5, 0.0698], ["C", 0.8333, 0.8333, 0.0698], ["C", 0.6667, 1.0, 0.0698], ["C", 0.8333, 0.3333, 0.0698], ["C", 0.0, 0.6667, 0.0698], ["C", 0.0, 0.1667, 0.0698], ["Si", 0.1667, 0.5, 0.1119], ["Si", 0.3333, 0.8333, 0.1119], ["Si", 0.1667, 1.0, 0.1119], ["Si", 0.3333, 0.3333, 0.1119], ["Si", 0.5, 0.6667, 0.1119], ["Si", 0.5, 0.1667, 0.1119], ["Si", 0.6667, 0.5, 0.1119], ["Si", 0.8333, 0.8333, 0.1119], ["Si", 0.6667, 1.0, 0.1119], ["Si", 0.8333, 0.3333, 0.1119], ["Si", 0.0, 0.6667, 0.1119], ["Si", 0.0, 0.1667, 0.1119], ["C", 0.1667, 0.6667, 0.1259], ["C", 0.3333, 0.0, 0.1259], ["C", 0.1667, 0.1667, 0.1259], ["C", 0.3333, 0.5, 0.1259], ["C", 0.5, 0.8333, 0.1259], ["C", 0.5, 0.3333, 0.1259], ["C", 0.6667, 0.6667, 0.1259], ["C", 0.8333, 0.0, 0.1259], ["C", 0.6667, 0.1667, 0.1259], ["C", 0.8333, 0.5, 0.1259], ["C", 0.0, 0.8333, 0.1259], ["C", 0.0, 0.3333, 0.1259], ["Si", 0.1667, 0.6667, 0.1678], ["Si", 0.3333, 0.0, 0.1678], ["Si", 0.1667, 0.1667, 0.1678], ["Si", 0.3333, 0.5, 0.1678], ["Si", 0.5, 0.8333, 0.1678], ["Si", 0.5, 0.3333, 0.1678], ["Si", 0.6667, 0.6667, 0.1678], ["Si", 0.8333, 0.0, 0.1678], ["Si", 0.6667, 0.1667, 0.1678], ["Si", 0.8333, 0.5, 0.1678], ["Si", 0.0, 0.8333, 0.1678], ["Si", 0.0, 0.3333, 0.1678], ["C", 1.0, 0.5, 0.1816], ["C", 0.1667, 0.8333, 0.1816], ["C", 0.0, 0.0, 0.1816], ["C", 0.1667, 0.3333, 0.1816], ["C", 0.3333, 0.6667, 0.1816], ["C", 0.3333, 0.1667, 0.1816], ["C", 0.5, 0.5, 0.1816], ["C", 0.6667, 0.8333, 0.1816], ["C", 0.5, 1.0, 0.1816], ["C", 0.6667, 0.3333, 0.1816], ["C", 0.8333, 0.6667, 0.1816], ["C", 0.8333, 0.1667, 0.1816], ["Si", 1.0, 0.5, 0.2237], ["Si", 0.1667, 0.8333, 0.2237], ["Si", 0.0, 0.0, 0.2237], ["Si", 0.1667, 0.3333, 0.2237], ["Si", 0.3333, 0.6667, 0.2237], ["Si", 0.3333, 0.1667, 0.2237], ["Si", 0.5, 0.5, 0.2237], ["Si", 0.6667, 0.8333, 0.2237], ["Si", 0.5, 1.0, 0.2237], ["Si", 0.6667, 0.3333, 0.2237], ["Si", 0.8333, 0.6667, 0.2237], ["Si", 0.8333, 0.1667, 0.2237], ["C", 0.1667, 0.6667, 0.2377], ["C", 0.3333, 0.0, 0.2377], ["C", 0.1667, 0.1667, 0.2377], ["C", 0.3333, 0.5, 0.2377], ["C", 0.5, 0.8333, 0.2377], ["C", 0.5, 0.3333, 0.2377], ["C", 0.6667, 0.6667, 0.2377], ["C", 0.8333, 0.0, 0.2377], ["C", 0.6667, 0.1667, 0.2377], ["C", 0.8333, 0.5, 0.2377], ["C", 0.0, 0.8333, 0.2377], ["C", 0.0, 0.3333, 0.2377], ["H", 0.1667, 0.6667, 0.2615], ["H", 0.3333, 0.0, 0.2615], ["H", 0.1667, 0.1667, 0.2615], ["H", 0.3333, 0.5, 0.2615], ["H", 0.5, 0.8333, 0.2615], ["H", 0.5, 0.3333, 0.2615], ["H", 0.6667, 0.6667, 0.2615], ["H", 0.8333, 0.0, 0.2615], ["H", 0.6667, 0.1667, 0.2615], ["H", 0.8333, 0.5, 0.2615], ["H", 0.0, 0.8333, 0.2615], ["H", 0.0, 0.3333, 0.2615], ["O", 0.8567, 0.1607, 0.6442], ["O", 0.0182, 0.2466, 0.7576], ["O", 0.341, 0.3604, 0.7397], ["Si", 0.166, 0.0127, 0.6589], ["N", 0.8429, 0.5187, 0.9115], ["N", 0.1561, 0.3027, 0.9594], ["Si", 0.8195, 0.5089, 0.6627], ["Hf", 0.1747, 0.9953, 0.9334], ["N", 0.3036, 0.2269, 0.8031], ["Si", 0.4955, 0.2507, 0.6709], ["Si", 0.5065, 0.648, 0.6595], ["N", 0.8194, 0.6588, 0.9621], ["Hf", 0.8942, 0.1722, 0.7929], ["Hf", 0.861, 0.0827, 0.7266], ["N", 0.3253, 0.6839, 0.9622], ["O", 0.5035, 0.5056, 0.8446], ["O", 0.2512, 0.0315, 0.7608], ["Hf", 0.8132, 0.8371, 0.9405], ["Si", 0.9352, 0.5932, 0.7258], ["Si", 0.0101, 0.8998, 0.7144], ["N", 0.028, 0.0338, 0.6458], ["O", 0.7997, 0.7477, 0.796], ["O", 0.1791, 0.6762, 0.7635], ["Hf", 0.3513, 0.3646, 0.9318], ["O", 0.0038, 0.0118, 0.7383], ["Si", 0.0466, 0.6446, 0.7857], ["O", 0.2649, 0.9601, 0.8986], ["N", 0.7285, 0.0464, 0.7667], ["O", 0.6451, 0.7973, 0.6451], ["O", 0.1712, 0.8245, 0.9616], ["O", 0.6773, 0.3819, 0.8631], ["Si", 0.1659, 0.6644, 0.9504], ["O", 0.2839, 0.7827, 0.6982], ["Hf", 0.5002, 0.9457, 0.6872], ["O", 0.9761, 0.8273, 0.9136], ["O", 0.6983, 0.0066, 0.6993], ["O", 0.8973, 0.0157, 0.8632], ["O", 0.5014, 0.9901, 0.6442], ["O", 0.5482, 0.9733, 0.8394], ["O", 0.5252, 0.3688, 0.9117], ["O", 0.1661, 0.644, 0.9148], ["O", 0.4331, 0.3344, 0.6897], ["O", 0.3361, 0.1554, 0.6462], ["O", 0.7077, 0.3646, 0.9633], ["O", 0.0186, 0.5125, 0.7139], ["Si", 0.0926, 0.7176, 0.8371], ["Si", 0.7569, 0.6112, 0.7734], ["Hf", 0.9231, 0.8835, 0.8337], ["N", 0.0473, 0.7764, 0.7259], ["O", 0.4424, 0.8105, 0.8893], ["N", 0.3565, 0.6624, 0.6497], ["Si", 0.4196, 0.8308, 0.8543], ["O", 0.4255, 0.6907, 0.8412], ["Hf", 0.1706, 0.5762, 0.682], ["O", 0.3184, 0.1519, 0.9618], ["N", 0.0059, 0.0697, 0.8029], ["O", 0.2402, 0.1717, 0.9038], ["O", 0.5281, 0.7726, 0.7811], ["O", 0.4801, 0.4863, 0.9637], ["O", 0.7042, 0.6486, 0.7426], ["N", 0.6861, 0.8488, 0.9058], ["Hf", 0.5753, 0.6681, 0.8113], ["Si", 0.1524, 0.1801, 0.8252], ["O", 0.1434, 0.3219, 0.6442], ["O", 0.2636, 0.4691, 0.6969], ["Si", 0.9964, 0.2346, 0.9404], ["O", 0.7146, 0.6248, 0.8891], ["N", 0.4257, 0.1462, 0.8522], ["O", 0.5063, 0.9931, 0.9617], ["O", 0.4961, 0.5081, 0.6421], ["Hf", 0.515, 0.3396, 0.8249], ["O", 0.0038, 0.9794, 0.964], ["Si", 0.5467, 0.9235, 0.7686], ["O", 0.1657, 0.8724, 0.6449], ["Si", 0.0492, 0.4161, 0.8369], ["N", 0.9786, 0.5106, 0.651], ["N", 0.968, 0.7243, 0.8586], ["O", 0.7366, 0.123, 0.8862], ["Si", 0.3928, 0.4435, 0.7077], ["N", 0.0021, 0.5335, 0.9637], ["O", 0.6265, 0.2498, 0.8106], ["Hf", 0.1911, 0.1857, 0.7617], ["N", 0.1511, 0.048, 0.8478], ["O", 0.8825, 0.2781, 0.8318], ["O", 0.4187, 0.9475, 0.7849], ["O", 0.7017, 0.7832, 0.8436], ["N", 0.886, 0.565, 0.7647], ["Si", 0.2795, 0.087, 0.8753], ["N", 0.65, 0.8268, 0.9643], ["Si", 0.7182, 0.6597, 0.7068], ["Si", 0.0039, 0.1763, 0.6589], ["O", 0.9242, 0.0791, 0.9205], ["O", 0.4863, 0.1241, 0.6919], ["O", 0.8599, 0.1905, 0.963], ["O", 0.8458, 0.831, 0.6997], ["O", 0.0013, 0.1909, 0.6938], ["Si", 0.9, 0.6831, 0.8926], ["N", 0.057, 0.5599, 0.8178], ["O", 0.4764, 0.908, 0.7349], ["O", 0.8198, 0.6451, 0.6443], ["O", 0.2669, 0.8243, 0.8457], ["N", 0.3415, 0.5167, 0.9039], ["Si", 0.1732, 0.502, 0.9012], ["N", 0.0917, 0.8079, 0.8048], ["O", 0.0356, 0.3544, 0.9145], ["N", 0.6545, 0.3476, 0.65], ["O", 0.1418, 0.3326, 0.8287], ["N", 0.5458, 0.6167, 0.6956], ["N", 0.7959, 0.5502, 0.6992], ["Hf", 0.2955, 0.0093, 0.8088], ["Si", 0.8409, 0.518, 0.9497], ["Hf", 0.2635, 0.858, 0.742], ["O", 0.6042, 0.4993, 0.7906], ["Hf", 0.533, 0.6625, 0.8783], ["O", 0.1135, 0.4986, 0.8677], ["Si", 0.8056, 0.0194, 0.8912], ["Hf", 0.5074, 0.841, 0.9369], ["O", 0.1552, 0.012, 0.6941], ["Si", 0.6742, 0.4501, 0.8949], ["Hf", 0.6545, 0.1813, 0.8508]]}, "definitions": "The barrier for holes is the channel's valence edge less the insulator's, and that for electrons is the insulator's conduction edge less the channel's. By our own rule, the glass's valence edge passes over one filled level for every 20 anions, which in oxides usually puts it 0.2 to 0.7 eV under the highest, and with nitrogen can put it further. Its conduction edge passes over up to as many empty levels that are spread over fewer than ten atoms.", "run_times": ["r²SCAN and HSE06 on the channel's crystal (8 atoms): 8 s on 16 vCPUs (Intel Xeon).", "melt, quench and vibrations of the glass with PET-MAD, 6 runs (115 atoms): 2,382 to 3,202 s each on 4 vCPUs (AMD EPYC).", "r²SCAN relaxation of the glass in the DFT code, 6 runs (115 atoms): 391 to 958 s each on 16 vCPUs (Intel Xeon).", "levels of the glass in the DFT code, once with HSE06 and twice with dielectric-dependent PBE0, 6 runs (115 atoms): 568 to 1,178 s each on 16 vCPUs (Intel Xeon).", "melt and quench of the insulator on the channel with PET-MAD, 10 runs (288 atoms): 1,034 to 2,048 s each on 16 vCPUs (AMD EPYC, Intel Xeon).", "r²SCAN relaxation of the stack in the DFT code, 10 runs (384 atoms): 244 to 732 s each on 16 vCPUs (Intel Xeon)."]}